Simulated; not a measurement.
{"formula": "V6Mn5Ga", "space_group": "Immm", "property": "orbital make-up of the electronic states", "method": {"name": "r²SCAN, with Löwdin's projections of the states", "program": "our DFT code", "known_error": "In our tests on 61 crystals, our DFT code and VASP agreed within 0.05 eV on a centre and 1 point on a share nine times in ten, but another choice of orbitals often changes a share by 10 to 60% of itself, and typically moves a centre by 0.1 eV, or by 0.3 for an early metal's d and 0.7 for a metal's p."}, "notes": ["Our DFT code projects the states on free atoms' orbitals, made orthogonal by Löwdin's method, and our own script averages over energy, so counts and shares are approximate.", "A shell's centre is the mean energy of the middle 80% of its filled states, over all its element's atoms, and its marks are the means around their 10% and 90% points. Its count includes its share of the bonds, so a formally empty shell has one too.", "Energies are from the Fermi level, and states are counted down to −12 eV, or −17 for V 3d, Ga 4s and Ga 4p. A shell may have gaps between its marks, so its centre is a mean and needn't be a level. Weight in a distant band can pull a mark far out, and the centre too.", "Densities of states are of both spins, and are converged to about 5%, except beside narrow peaks and in dips. Those at the Fermi level are averaged over about 0.1 eV, so beside a steep edge they take in its tail.", "The rest of the states lies in shells that aren't named, such as most elements' outer s, or in no orbital, as between the atoms. Most metals' empty p shells aren't projected on, so their neighbours' counts and shares take in part of that weight.", "The remaining notes are on the crystal's structure and ground state.", "r²SCAN can give a metal moments that are too large, or that the real one lacks, and can choose the wrong order.", "r²SCAN's large moments on V made several metals' volumes over 5% too large in our tests."], "structure": {"cell": {"a": 4.239, "b": 6.026, "c": 12.755}, "sites": [["V", "4g", 0, 0.2403, 0], ["V", "8l", 0, 0.2536, 0.3315], ["Mn", "2b", 0, 0.5, 0.5], ["Mn", "4i", 0, 0, 0.1678], ["Mn", "4j", 0.5, 0, 0.3358], ["Ga", "2c", 0.5, 0.5, 0]], "relaxed_in": "r²SCAN", "starting_structure": "a calculated one from the Alexandria database"}, "values": {"filled_shells": {"V 3d": {"electrons_per_atom": 3.9, "centre_eV": -1.85, "lower_mark_eV": -3.6, "upper_mark_eV": -0.5}, "Mn 3d": {"electrons_per_atom": 5.8, "centre_eV": -2.45, "lower_mark_eV": -3.6, "upper_mark_eV": -1.0}, "Ga 4s": {"electrons_per_atom": 1.3, "centre_eV": -7.2, "lower_mark_eV": -8.5, "upper_mark_eV": -2.9}, "Ga 4p": {"electrons_per_atom": 2.9, "centre_eV": -3.06, "lower_mark_eV": -5.3, "upper_mark_eV": -0.8}}, "states_at_the_fermi_level_per_eV_per_atom": 0.73, "mean_states_per_eV_per_atom_in_ranges_from_the_fermi_level": {"−1.5 to 0 eV": 1.02, "−0.3 to 0 eV": 0.6, "0 to 0.3 eV": 0.7, "0 to 1.5 eV": 0.69}, "shares_at_the_fermi_level_percent": {"V 3d": 66, "Mn 3d": 19, "Ga 4p": 3, "the rest": 12}, "states_at_the_fermi_level_per_eV_per_atom_of_its_element": {"V 3d": 0.95, "Mn 3d": 0.33, "Ga 4s": 0.031, "Ga 4p": 0.27}}, "ground_state": {"method": "r²SCAN", "program": "our DFT code", "energy_above_hull_meV_per_atom": 47, "magnetic_order": "ferrimagnetic"}, "notes_on_the_results": {"notes": ["Within 1.5 eV of the Fermi level the density of states, per eV and atom and averaged over about 0.1 eV, is highest (1.49) at the upper end of that range. Within 1.5 eV of the Fermi level it is lowest (0.36) at +0.55 eV."]}, "run_times": {"this_property": ["Our DFT code, r²SCAN single point with density of states (12 atoms, 9×9×9 k-mesh, 16×16×16 k-mesh for the density of states, spin-polarised): 1.9 min on 16 vCPUs (AMD EPYC)."]}}